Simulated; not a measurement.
{"formula": "V2IrC", "space_group": "R3m", "property": "Bader charges", "method": {"name": "r²SCAN, with Bader's analysis of the density", "program": "our DFT code", "known_error": "In our tests on over 100 crystals, our DFT code's and VASP's mean charges of an element differed by 0.01 e in the median, and by about 0.3 e at most, in perchlorates, where our DFT code's match a calculation with all the electrons."}, "notes": ["Sites are numbered by element in the order of the structure's list, and are given only where an element's atoms differ by 0.05 e or more.", "A Bader charge is not an oxidation state: in a salt it's usually smaller, and in an alloy it also counts how the atoms share the space.", "Our own script averages the atoms' charges, and gives any maximum of the density on a bond between two like atoms of a non-metal or metalloid to those atoms.", "Electrons between the atoms, as in an electride, count as an atom's unless the density has a maximum there.", "The values leave out spin–orbit coupling."], "structure": {"cell": {"a": 2.837, "c": 19.59}, "sites": [["V", "3a", 0, 0, 0], ["V", "3a", 0, 0, 0.2172], ["Ir", "3a", 0, 0, 0.4403], ["C", "3a", 0, 0, 0.6085]], "relaxed_in": "r²SCAN", "starting_structure": "a calculated one from the Alexandria database"}, "values": {"mean_charges_e": {"V": 1.35, "Ir": -0.95, "C": -1.74}, "charges_of_unlike_sites_e": {"V1": 1.39, "V2": 1.3}, "mean_basin_volumes_Å3": {"V": 8.5, "Ir": 18.7, "C": 9.8}}, "ground_state": {"method": "r²SCAN", "program": "our DFT code", "energy_above_hull_meV_per_atom": 28, "magnetic_order": "none"}, "run_times": {"this_property": ["Our DFT code, r²SCAN single point with Bader charges (4 atoms, 6,125 k-points): 27 s on 4 vCPUs (AMD EPYC)."]}}